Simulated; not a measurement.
{"formula": "ZrSi2O6", "space_group": "C2/c", "property": "lattice thermal conductivity", "of": {"temperature_K": 600}, "method": {"name": "the phonons' Boltzmann equation with three-phonon, four-phonon and isotope scattering, and wave-like tunnelling between branches, on forces from r²SCAN", "program": "The DFT code, phono3py 4.13 and FourPhonon 1.3, with our own scripts for the force constants", "known_error": "In our test of r²SCAN near 300 K on 44 crystals that are bonded in three dimensions, it lay typically 13% above single crystals' measured values and 50% above polycrystals', and one in ten was off by a factor of 2."}, "notes": ["The crystal is taken as perfectly ordered, and any mixing of its elements on one kind of site, as in a solid solution, would usually lower the conductivity, and greatly if their masses differ widely.", "The conductivity is a mean over directions, for the perfect lattice as it is at 0 K, whether or not that survives to this temperature.", "The force constants were fitted to the forces in 78 randomly displaced supercells, with Born charges found by perturbation theory with r²SCAN.", "The strongest bonds set the cubic forces' share, which says little of a loosely held atom.", "The carriers' medians are weighted by the heat that each mode carries, and that of the free path needn't be the product of the other two. These medians follow whichever modes still carry the heat, so more scattering can raise them.", "Branches are counted from the lowest at each wavevector.", "The phonons' mesh has 350 wavevectors, and a listed mode's share of the heat is that of all its equivalent wavevectors together. The modes nearest Γ also stand for the longer waves that the mesh misses, so their shares, and those of the lowest frequencies, depend on the mesh. The four-phonon rates are sampled at random, so the lifetime and share of a mode that is scattered mostly that way can be far off.", "Tunnelling between branches is in the conductivity, and is left out of the shares of the heat and of the medians.", "The grains' walls are taken to scatter every phonon. The values by axis within one grain have the bulk crystal's tunnelling.", "An element's sites are numbered in the order in which the structure lists them.", "Wavevectors q are in the reciprocal axes of the conventional cell.", "The remaining notes are on the crystal's structure and ground state.", "The gap in r²SCAN is typically 20 to 30% too narrow, by our tests."], "values": {"conductivity_W_per_m_K": 4.5, "conductivity_by_axis_W_per_m_K": {"a": 3.8, "b": 3.9, "c": 6.0}, "principal_conductivities_W_per_m_K": [3.6, 3.9, 6.0], "isotopically_pure_conductivity_W_per_m_K": 4.5, "conductivity_in_100_nm_grains_W_per_m_K": 3.6, "conductivity_by_axis_within_one_100_nm_grain_W_per_m_K": {"a": 2.9, "b": 3.0, "c": 5.2}, "frequency_below_which_heat_is_carried_in_100_nm_grains_cm-1": {"50%": 97, "90%": 546}, "percent_of_heat_by_the_lowest_three_branches_in_100_nm_grains": 54, "lattice_thermal_diffusivity_mm2_per_s": 1.6, "isochoric_heat_capacity_MJ_per_m3_K": 2.79, "heat_carriers": {"median_free_path_nm": 14, "median_speed_km_per_s": 3.4, "median_lifetime_ps": 4.2, "percent_of_heat_capacity_that_carries_half_the_heat": 1.1}, "frequency_below_which_heat_is_carried_cm-1": {"50%": 77, "90%": 434}, "percent_of_heat_by_frequency_cm-1": {"0 to 100": 61, "100 to 200": 15, "200 to 300": 10, "300 to 400": 3, "400 to 500": 2, "500 to 600": 2, "600 to 700": 1, "700 to 800": 3, "over 800": 4}, "percent_of_heat_by_branch": {"1": 23, "2": 23, "3": 17, "4": 2, "5": 2, "6": 2, "7 to 54": 30}, "modes_that_carry_the_most_heat": [{"branch": 3, "at": "q = (1/5, 0, 0)", "equivalent_wavevectors": 2, "frequency_cm-1": 48, "speed_km_per_s": 6.5, "lifetime_ps": 18, "percent_of_heat": 3.1}, {"branch": 3, "at": "q = (0, 1/5, 0)", "equivalent_wavevectors": 2, "frequency_cm-1": 51, "speed_km_per_s": 6.8, "lifetime_ps": 15, "percent_of_heat": 3.0}, {"branch": 1, "at": "q = (1/5, 0, 0)", "equivalent_wavevectors": 2, "frequency_cm-1": 26, "speed_km_per_s": 3.8, "lifetime_ps": 46, "percent_of_heat": 2.7}, {"branch": 2, "at": "q = (1/5, 1/5, 0)", "equivalent_wavevectors": 4, "frequency_cm-1": 36, "speed_km_per_s": 3.5, "lifetime_ps": 24, "percent_of_heat": 2.3}, {"branch": 1, "at": "q = (1/5, 1/5, 0)", "equivalent_wavevectors": 4, "frequency_cm-1": 35, "speed_km_per_s": 3.4, "lifetime_ps": 24, "percent_of_heat": 2.2}, {"branch": 1, "at": "q = (0, 1/5, 0)", "equivalent_wavevectors": 2, "frequency_cm-1": 24, "speed_km_per_s": 3.0, "lifetime_ps": 54, "percent_of_heat": 2.1}, {"branch": 2, "at": "q = (0, 1/5, 1/7)", "equivalent_wavevectors": 4, "frequency_cm-1": 50, "speed_km_per_s": 4.4, "lifetime_ps": 11, "percent_of_heat": 1.9}, {"branch": 3, "at": "q = (0, 1/5, 1/7)", "equivalent_wavevectors": 4, "frequency_cm-1": 77, "speed_km_per_s": 5.6, "lifetime_ps": 6.7, "percent_of_heat": 1.8}], "heat_capacity_weighted_anharmonic_linewidth_percent_of_frequency": 2.7, "cubic_forces_at_classical_thermal_displacements_percent_of_harmonic": 18, "four_phonon_percent_of_heat_carrying_phonons_scattering": 21, "tunnelling_percent_of_conductivity": 13}, "structure": {"cell": {"a": 9.901, "b": 9.202, "c": 5.373, "beta": 109.2}, "sites": [["Zr", "4e", 0, 0.1175, 0.25], ["Si", "8f", 0.2011, 0.4208, 0.2432], ["O", "8f", 0.1228, 0.0643, 0.6418], ["O", "8f", 0.1447, 0.2553, 0.2124], ["O", "8f", 0.1442, 0.4998, 0.9595]], "relaxed_in": "r²SCAN", "starting_structure": "a calculated one from the Alexandria database"}, "ground_state": {"method": "r²SCAN", "program": "dft", "energy_above_hull_meV_per_atom": 58, "magnetic_order": "none"}, "notes_on_the_results": {"notes": ["The direction of the lowest principal value lies along the normal to b and c.", "The conductivity would be 30% higher without four-phonon scattering, and 1% lower in the relaxation-time approximation.", "Our own correction for the longest sound waves, which phono3py's mesh samples poorly, gives 12% of the conductivity.", "Tunnelling isn't calculated again for the mean values without four-phonon scattering, with one isotope of each element and in grains, but is held at 0.57 W/(m K).", "By the fitted force constants, the lowest optical mode at Γ is 96 cm⁻¹, with 55% of its kinetic energy on O (31% on O2 and 23% on O3), 35% on Si and 10% on Zr; and the lowest mode of the waves that double the cell, at q = (1/2, 1/2, 1/2), is 52 cm⁻¹, with 45% of its kinetic energy on Zr, 41% on O (22% on O2 and 12% on O3) and 14% on Si.", "A separate calculation of its harmonic spectrum, by frozen waves, found no imaginary mode at its own wavevectors."]}, "run_times": {"this_property": ["Drawing of randomly displaced supercells: 2 s on 4 vCPUs (AMD EPYC).", "r²SCAN single point, 82 runs: from 9 s (72 atoms, 4 k-points) to 2.1 min (90 atoms, 6 k-points) on 4 vCPUs, summing to 38 min.", "r²SCAN DFPT permittivity and Born charges with their ground state (18 atoms, 45 k-points, further k-points of its own for the field's response): 13 s on 4 vCPUs (AMD EPYC 9R45).", "phono3py and FourPhonon, phonon Boltzmann transport with three-phonon scattering and randomly sampled four-phonon processes, after a fit of force constants to given forces (18 atoms, 350 three-phonon q-points): 5.8 min on 16 vCPUs (Intel Xeon).", "Together these used 4.1 vCPU-hours."]}}